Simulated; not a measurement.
{"title": "The residual resistivity of NiSi (MnP type) with C between the sites (begun at the place that a learned potential chose), 3.1 for each 100 of all its sites", "composition, at.%": {"Ni": 48.5, "Si": 48.5, "C": 3.0}, "the perfect crystal": "NiSi (MnP type), Pnma (62)", "series": ["The residual resistivity of NiSi (MnP type) with C between the sites (begun at the place that a learned potential chose)", "The residual resistivity of NiSi (MnP type) with defects, about 3 for each 100 of all the crystal's sites", "The residual resistivity of conductors with C between the sites, about 3 for each 100 of all the crystal's sites"], "method": "The Kubo–Greenwood formula, summed by our own script on the levels and velocities of plane-wave PAW DFT in VASP 6.6.1, in r²SCAN, PBEsol and LDA, all on structures that PBEsol relaxed at 520 eV on 2×2×2 k-points. Each method has one self-consistent run on each cell, on 8 other inequivalent k-points, at 400 eV, with a Gaussian smearing of 0.1 eV and the PBE PAW datasets C, Si and Ni. These cells have no spin, since PBEsol, begun with parallel moments, had kept none over 0.15 μB by the end of its relaxation, though its iterations can lose weak ones. A periodic cell conducts perfectly by itself, so each one's conductivity, as a mean over directions, was summed with an added scattering rate η of 0.1 to 0.5 eV (a Lorentzian's half width), and fitted to 1/(ρ + aη) + cη. The result is the cells' mean ρ, and the extrapolation is our own. The atoms are at rest, so it leaves out phonons, as well as grain boundaries, surfaces, spin–orbit coupling and localisation beyond the cell.", "structures found by": "Three supercells of different shapes each had 96 Ni and 96 Si sites. In each, 6 C atoms were put at random, but at least 2.45 Å apart, on images of one place. That place is the lowest that the learned potential PET-MAD found for a lone one, by relaxing it from 8 holes and points between neighbours. Each guest's neighbours began displaced as the lone one's are, some by over 0.6 Å. Each cell was shaken and relaxed on PET-MAD, and PBEsol then relaxed its atoms and its cell. The disorder is frozen in, and wasn't annealed. We didn't calculate whether the crystal would hold so much, or would hold it in this form, so a real film may instead have other defects, clusters or a second phase.", "our tests": "We compared about 680 of our results with about 3 defects for each 100 sites, in PBEsol, with the dilute limit by another method and program, which they needn't match exactly. In hosts with ample carriers, about 530 defects with no spin gave a median of 0.99 times that limit, with four fifths between 0.78 and 1.22 times, and all between 0.3 and 2.5. Another 70 weak scatterers, whose limit is under 5 µΩ·cm, gave 0.8 to 2.3 times, and 34 that were run with spin 0.2 to 1.9. In semimetals and other hosts with few carriers, 46 gave 0.1 to 3.3 times. That leaves out the cases that we call unresolved and ten whose guests lay in another place, and no larger amount was compared. The functionals share these errors, so their spread is no bound on them.", "lab check": "This method narrowly passed its lab check on crystals. r²SCAN (or PBEsol, for three with moments) was off by a factor of 1.32 on average, where our limit for passing is 1.35, against the measured residual resistivities of 21 crystals with 2 to 26% of vacancies or solutes. It gave 0.6 to 1.3 times the measured value, but 3.5 times for one nitride whose perfect crystal is unstable. It put in the right order all ten pairs that differ only in amount, and whose measured values differ by over 20%. None had interstitials or exchanged atoms, and none was of NiAl, TiN, Ru, Mo, Rh or Ir.", "doubts": ["Some of these results are doubtful; see the notes after them."], "results": {"r²SCAN": {"the residual resistivity, in µΩ·cm": 82.5, "the same from each cell alone, µΩ·cm": [75.3, 87.0, 85.2], "the same from η of 0.2 to 0.6 eV, µΩ·cm": 87.7, "the same for the perfect crystal, which should give zero, µΩ·cm": 0.9, "states at the Fermi level, per eV and atom": 0.28, "the perfect crystal's states there": 0.26}, "PBEsol": {"the residual resistivity, in µΩ·cm": 80.2, "the same from each cell alone, µΩ·cm": [70.7, 85.6, 84.3], "the same from η of 0.2 to 0.6 eV, µΩ·cm": 85.4, "the same for the perfect crystal, which should give zero, µΩ·cm": 0.9, "states at the Fermi level, per eV and atom": 0.3, "the perfect crystal's states there": 0.27}, "LDA": {"the residual resistivity, in µΩ·cm": 79.6, "the same from each cell alone, µΩ·cm": [70.1, 85.1, 83.7], "the same from η of 0.2 to 0.6 eV, µΩ·cm": 84.8, "the same for the perfect crystal, which should give zero, µΩ·cm": 0.9, "states at the Fermi level, per eV and atom": 0.3, "the perfect crystal's states there": 0.27}}, "the methods' range, as % of their mean": 4, "the resistivity over the number of defects for each 100 of all the sites, µΩ·cm": {"r²SCAN": 26, "PBEsol": 26, "LDA": 25}, "each element's rough share of the states at the Fermi level within the atoms' spheres, in r²SCAN, %": {"Ni": 81, "Si": 17, "C": 2}, "cells with as many guests that began elsewhere (each has its own random arrangements)": {"begun at the place that a DFT search chose": {"r²SCAN": {"their mean energy over these cells', eV for each guest": -0.12, "the residual resistivity, in µΩ·cm": 73.2}, "PBEsol": {"their mean energy over these cells', eV for each guest": -0.13, "the residual resistivity, in µΩ·cm": 72.3}, "LDA": {"their mean energy over these cells', eV for each guest": -0.14, "the residual resistivity, in µΩ·cm": 72.0}}}, "the relaxed cells, in PBEsol": {"density, g/cm³": 6.02, "the perfect crystal's density, g/cm³": 6.09, "swelling over the perfect crystal with as many sites, % by volume (unsure by 0.5 points or more)": 2.0, "a guest's mean number of host atoms within 1.25 times its distance from the second nearest": {"Si": 3.6, "Ni": 2.0}, "the largest principal strain of any cell against the perfect crystal, at equal volumes, % (unsure by up to 2 points)": 2.8, "rms move of the atoms from their sites, Å": 0.24, "shortest and typical distance from an atom of the first element to the nearest of the second, Å": {"C–C": [2.82, 3.04], "C–Ni": [1.87, 1.96], "C–Si": [1.84, 1.9], "Ni–Ni": [2.39, 2.6], "Ni–Si": [2.15, 2.27], "Si–Si": [2.48, 2.63]}}, "the first cell": {"vectors, Å": [[-0.012, 6.739, -11.185], [-10.271, -6.748, -5.609], [-10.246, 6.734, 5.58]], "atoms, Å": [["C", -12.31, 2.56, -3.56], ["C", -15.1, 2.5, -4.86], ["C", -17.53, 2.62, -3.39], ["C", -3.13, 0.89, -1.6], ["C", -13.28, 0.75, -1.52], ["C", -18.53, 0.74, -1.54], ["Si", -14.55, 0.73, -5.23], ["Si", -13.6, 2.57, -2.15], ["Si", -11.12, 2.84, -0.5], ["Si", -11.93, 0.8, -3.02], ["Si", -14.11, 0.8, 0.34], ["Si", -13.83, 9.27, -7.98], ["Si", -11.22, 9.2, -6.06], ["Si", -11.97, 7.58, -8.9], ["Si", -14.49, 4.16, -10.68], ["Si", -13.78, 5.9, -8.01], ["Si", -11.19, 5.9, -6.14], ["Si", -11.88, 4.13, -8.86], ["Si", -14.51, 4.26, -5.24], ["Si", -13.69, 5.98, -2.41], ["Si", -11.2, 5.95, -0.4], ["Si", -11.88, 4.33, -3.21], ["Si", -14.51, 4.28, 0.52], ["Si", -3.52, -0.87, -2.29], ["Si", -11.18, 12.38, -6.13], ["Si", -11.91, 4.24, 2.37], ["Si", -14.48, 7.58, -5.2], ["Si", -3.52, 2.5, -7.93], ["Si", -11.16, 9.24, -0.48], ["Si", -11.9, 7.57, -3.31], ["Si", -9.41, -2.46, -5.06], ["Si", -8.62, -0.87, -2.28], ["Si", -6.08, 5.91, -11.67], ["Si", -6.73, -2.48, -3.24], ["Si", -9.35, 0.84, -10.8], ["Si", -8.64, 2.5, -7.96], ["Si", -6.09, 2.51, -6.09], ["Si", -6.79, 0.84, -8.88], ["Si", -9.37, 0.87, -5.11], ["Si", -8.6, 2.59, -2.28], ["Si", -6.07, 2.57, -0.49], ["Si", -6.82, 0.89, -3.26], ["Si", -9.33, 0.84, 0.44], ["Si", -8.62, 9.19, -8.0], ["Si", -6.06, 9.19, -6.04], ["Si", -6.79, 7.58, -8.9], ["Si", -9.32, 4.16, -10.68], ["Si", -8.64, 5.89, -7.95], ["Si", -6.07, 5.87, -6.16], ["Si", -6.78, 4.2, -8.93], ["Si", -9.35, 4.19, -5.17], ["Si", -8.59, 5.91, -2.45], ["Si", -6.07, 5.91, -0.43], ["Si", -6.8, 4.22, -3.3], ["Si", -9.29, 4.27, 0.51], ["Si", -8.66, 5.77, 3.31], ["Si", -16.34, 5.58, -11.7], ["Si", -6.76, 4.17, 2.29], ["Si", -9.35, 7.56, -5.18], ["Si", -8.61, 9.23, -2.3], ["Si", -16.4, 2.49, -6.24], ["Si", -6.79, 7.52, -3.33], ["Si", -9.39, 7.47, 0.48], ["Si", -18.98, 2.58, -2.24], ["Si", -16.27, 2.81, -0.66], ["Si", -17.12, 0.8, -2.96], ["Si", -9.36, 10.9, -5.11], ["Si", -18.94, 5.88, -8.01], ["Si", -16.32, 5.88, -6.14], ["Si", -17.03, 4.15, -8.9], ["Si", -4.21, 0.87, -5.09], ["Si", -3.53, 2.62, -2.34], ["Si", -11.19, -3.96, -6.11], ["Si", -1.73, 0.88, -3.18], ["Si", -4.04, 0.85, 0.39], ["Si", -13.75, 2.49, -13.56], ["Si", -11.21, 2.46, -11.67], ["Si", -12.01, 0.83, -14.51], ["Si", -4.27, 4.19, -10.68], ["Si", -3.51, 5.83, -7.92], ["Si", -11.21, -0.85, -11.75], ["Si", -1.61, 4.15, -8.85], ["Si", -4.23, 4.18, -5.2], ["Si", -13.8, -0.91, -8.09], ["Si", -11.19, -0.81, -6.01], ["Si", -11.92, -2.49, -8.92], ["Si", -14.51, -2.5, -5.12], ["Si", -13.76, -0.99, -2.33], ["Si", -11.13, 5.58, -11.68], ["Si", -11.86, -2.5, -3.25], ["Si", -14.49, 0.8, -10.76], ["Si", -13.76, 2.48, -7.85], ["Si", -11.12, 2.51, -6.14], ["Si", -11.94, 0.79, -8.92], ["Si", -19.34, 0.84, 0.33], ["Si", -8.6, 2.52, -13.57], ["Si", -6.07, 2.49, -11.7], ["Si", -17.11, 7.57, -8.94], ["Si", -9.41, -2.43, -10.76], ["Si", -8.63, -0.79, -7.99], ["Si", -6.11, -0.72, -5.94], ["Si", -17.02, 4.41, -3.18], ["Ni", -15.28, 0.57, -1.64], ["Ni", -13.1, 2.45, -5.28], ["Ni", -10.28, 2.55, -3.81], ["Ni", -11.81, 0.84, -0.04], ["Ni", -15.37, 7.56, -7.44], ["Ni", -12.91, 2.72, 1.08], ["Ni", -10.33, 2.51, 1.69], ["Ni", -12.82, 7.57, -6.72], ["Ni", -15.36, 4.24, -7.46], ["Ni", -12.87, 5.7, -10.1], ["Ni", -10.32, 5.9, -9.49], ["Ni", -12.78, 4.33, -6.76], ["Ni", -15.3, 4.58, -1.67], ["Ni", -12.88, 5.88, -4.59], ["Ni", -10.32, 5.87, -3.94], ["Ni", -12.78, 4.35, -1.0], ["Ni", -5.11, 4.23, -12.89], ["Ni", -12.89, 5.93, 1.11], ["Ni", -10.35, 5.88, 1.83], ["Ni", -12.85, 10.89, -6.65], ["Ni", -5.11, 0.81, -7.33], ["Ni", -12.9, 9.24, -4.56], ["Ni", -10.29, 9.21, -3.85], ["Ni", -12.78, 7.6, -1.06], ["Ni", -10.17, 4.07, -12.97], ["Ni", -7.8, -0.8, -4.47], ["Ni", -5.21, -0.78, -3.79], ["Ni", -7.64, 4.18, -12.23], ["Ni", -10.24, 0.8, -7.37], ["Ni", -7.74, 2.49, -10.17], ["Ni", -5.2, 2.48, -9.47], ["Ni", -7.69, 0.86, -6.65], ["Ni", -10.07, 0.85, -1.75], ["Ni", -7.77, 2.54, -4.55], ["Ni", -5.2, 2.57, -3.87], ["Ni", -7.62, 0.86, -1.05], ["Ni", -10.25, 7.59, -7.4], ["Ni", -7.75, 2.52, 1.01], ["Ni", -5.16, 2.47, 1.68], ["Ni", -7.66, 7.56, -6.69], ["Ni", -10.2, 4.19, -7.38], ["Ni", -7.76, 5.89, -10.16], ["Ni", -5.18, 5.95, -9.49], ["Ni", -7.67, 4.19, -6.7], ["Ni", -10.15, 4.4, -1.75], ["Ni", -7.75, 5.87, -4.63], ["Ni", -5.22, 5.84, -3.96], ["Ni", -7.64, 4.29, -1.06], ["Ni", -10.21, 10.8, -7.37], ["Ni", -7.73, 5.95, 1.14], ["Ni", -15.49, -0.85, -3.83], ["Ni", -7.68, 10.82, -6.68], ["Ni", -10.22, 7.53, -1.76], ["Ni", -7.75, 9.22, -4.54], ["Ni", -15.44, 2.46, -9.44], ["Ni", -7.67, 7.48, -1.13], ["Ni", -10.25, 7.62, 3.83], ["Ni", -18.36, 2.5, -5.08], ["Ni", -15.6, 2.55, -3.01], ["Ni", -17.09, 0.86, -0.09], ["Ni", -10.2, 10.92, -1.77], ["Ni", -18.06, 5.69, -10.12], ["Ni", -15.44, 6.01, -9.6], ["Ni", -17.93, 4.27, -6.74], ["Ni", -5.16, 0.88, -1.74], ["Ni", -2.63, 2.54, -4.53], ["Ni", -10.41, -4.2, -9.46], ["Ni", -1.81, 0.84, -0.12], ["Ni", -5.09, 7.57, -7.37], ["Ni", -12.9, -4.02, -4.5], ["Ni", -10.31, -4.32, -3.97], ["Ni", -12.81, 0.8, -12.3], ["Ni", -5.12, 4.17, -7.39], ["Ni", -2.64, 5.7, -10.06], ["Ni", -10.35, -0.73, -15.18], ["Ni", -2.51, 4.16, -6.66], ["Ni", -5.12, 4.25, -1.75], ["Ni", -12.9, -0.88, -10.25], ["Ni", -10.33, -0.79, -9.51], ["Ni", -12.83, -2.44, -6.69], ["Ni", -15.36, 4.04, -12.98], ["Ni", -12.9, -0.79, -4.49], ["Ni", -10.35, -0.76, -3.8], ["Ni", -12.8, 4.12, -12.23], ["Ni", -15.39, 0.73, -7.45], ["Ni", -12.89, 2.48, -10.13], ["Ni", -10.32, 2.45, -9.47], ["Ni", -12.82, 0.62, -6.79], ["Ni", -10.25, 0.85, -13.02], ["Ni", -7.77, -3.98, -4.52], ["Ni", -15.42, 2.36, 1.52], ["Ni", -7.67, 0.81, -12.33], ["Ni", -10.23, -2.4, -7.4], ["Ni", -7.76, -0.82, -10.19], ["Ni", -15.43, 5.91, -3.94], ["Ni", -7.73, -2.36, -6.58]]}, "notes_on_the_results": {"doubts": ["In the relaxation up to 3 of a cell's atoms on sites moved by over 0.6 Å, so many of its defects may have changed their form, and the name says only how they began."]}, "run_times": ["relaxations with the learned potential PET-MAD, and not DFT, 5 runs (57 to 198 atoms): 35 to 1,739 s each on 4 vCPUs (AMD EPYC).", "PBEsol test for moments, in VASP, 4 runs (192 to 198 atoms): 892 to 2,530 s each on 32 vCPUs (AMD EPYC, Intel Xeon).", "PBEsol relaxation, in VASP, 4 runs (192 to 198 atoms): 2,875 to 4,464 s each on 32 vCPUs (AMD EPYC, Intel Xeon).", "r²SCAN single point with optical matrix elements, in VASP, 6 runs (192 to 198 atoms): 1,373 to 4,618 s each on 32 vCPUs (AMD EPYC, Intel Xeon).", "PBEsol single point with optical matrix elements, in VASP, 6 runs (192 to 198 atoms): 1,057 to 2,667 s each on 32 vCPUs (AMD EPYC, Intel Xeon).", "LDA single point with optical matrix elements, in VASP, 6 runs (192 to 198 atoms): 983 to 1,858 s each on 32 vCPUs (AMD EPYC, Intel Xeon)."]}